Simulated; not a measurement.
{"material": "La(111) on Sc₂Si₂O₇(111) (thortveitite structure)", "family": "metal films on ceramics with which they would react", "design": {"metal": "La(111)", "substrate": "Sc2Si2O7(111)"}, "interface": "La(111) on Sc₂Si₂O₇(111) (thortveitite structure)", "metal_structure": "fcc", "model": "A clean film on a clean face, at 0 K. It is strained to a common cell with at least six of its atoms to a layer, and never to a smaller one or a multiple of that, even where the two lattices match, so it usually meets the face at many different sites. The work of adhesion is the work to part them, or twice the metal's surface energy if that is less. The contact angle follows from it by the Young–Dupré equation.", "method": "r²SCAN+rVV10 with PAW at 450 eV, in the DFT code. The learned potential PET-MAD searched for the face's reconstruction and the film's placing, and DFT relaxed the lowest that it found, with the ceramic's lower half held and the film's outer layers rigid. There is no dipole correction. Each material's crystal and surface energy, and an insulator's band edges, were calculated once beforehand, and aren't among this design's timed runs.", "check_against_measurements": {"summary": "This method failed its check. On 45 pairs that would react, changes in the work of adhesion were 1.3 J/m² from those of liquid drops, mostly read at second hand, where 0.45 was allowed and predicting none gives 0.94. Under half of the large changes had the right sign. The drops' works were divided by 0.78, for temperature. A real drop lies on the products of its reaction, while this film lies on the unreacted crystal. The angle was not scored, and the height and any barrier are unchecked.", "properties": {}}, "work_of_adhesion_J_per_m2": 1.7, "work_to_part_J_per_m2": 1.7, "work_to_part_before_sides_relax_J_per_m2": 3.67, "work_to_part_by_PET_MAD_J_per_m2": 1.51, "given_back_as_sides_relax_J_per_m2": {"film": 0.14, "ceramic": 1.83}, "contact_angle_degrees": 4, "metal_surface_energy_J_per_m2": 0.85, "ceramic_surface_energy_mean_of_both_faces_J_per_m2": 1.45, "first_layer_above_highest_ceramic_atom_angstrom": 1.61, "first_layer_to_nearest_ceramic_atom": {"La–O": {"least_angstrom": 2.33, "mean_angstrom": 2.64, "film_atoms": 10, "film_atoms_near_the_least": 5, "near_means_within_angstrom": 0.35}, "La–Sc": {"least_angstrom": 3.24, "mean_angstrom": 3.47, "film_atoms": 10, "film_atoms_near_the_least": 7, "near_means_within_angstrom": 0.35}, "La–Si": {"least_angstrom": 2.97, "mean_angstrom": 3.29, "film_atoms": 10, "film_atoms_near_the_least": 7, "near_means_within_angstrom": 0.35}}, "in_the_top_angstrom_of_a_cell_of_the_bare_face": "4 O, 1 Sc and 1 Si", "area_angstrom2": 120.5, "film_principal_strains": [0.0246, -0.0071], "angle_as_laid_between_film_shortest_in_plane_bond_and_face_shortest_repeat_degrees": 24.1, "k_mesh": [4, 2, 1], "electron_barrier_with_HSE06_edges_eV": 1.21, "ceramic_HSE06_gap_on_its_mesh_eV": 6.42, "barrier_range_over_the_middle_atoms_eV": 0.43, "barrier_definition": "The bulk's HSE06 conduction edge, lined up on the electrostatic potential at the slab's middle atoms, less the slab's r²SCAN+rVV10 Fermi level. The range is the span of those atoms' line-ups. That span is between single sites of a thin, relaxed slab, and isn't the mean's error. In 173 test designs the innermost atoms alone moved the mean by at most about 0.25 eV.", "bulk_HSE06_and_r2SCAN_edges_seconds_on_16_CPUs": 15, "crystals": ["Sc₂Si₂O₇ is indexed in C2/m, with a = 6.503 Å, b = 8.477 Å, c = 4.677 Å, β = 102.8°, as DFT relaxed it. It started from the Crystallography Open Database's entry 1528085, which PET-MAD relaxed first."], "structure_relaxed_by_PET_MAD": {"cell_angstrom": [[-0.755, 7.52, 0.0], [-16.026, 0.0, 0.0], [0.0, 0.0, 30.085]], "elements": ["O", "O", "O", "O", "O", "O", "Sc", "Sc", "Sc", "Si", "Si", "Si", "O", "O", "O", "O", "O", "O", "O", "O", "O", "Si", "Si", "Si", "Sc", "Sc", "Sc", "O", "O", "O", "O", "O", "O", "O", "O", "O", "O", "O", "O", "Sc", "Sc", "Sc", "Si", "Si", "Si", "O", "O", "O", "O", "O", "O", "O", "O", "O", "Si", "Si", "Si", "Sc", "Sc", "Sc", "O", "O", "O", "O", "O", "O", "O", "O", "O", "O", "O", "O", "Sc", "Sc", "Sc", "Si", "Si", "Si", "O", "O", "O", "O", "O", "O", "O", "O", "O", "Si", "Si", "Si", "Sc", "Sc", "Sc", "O", "O", "O", "O", "O", "O", "La", "La", "La", "La", "La", "La", "La", "La", "La", "La", "La", "La", "La", "La", "La", "La", "La", "La", "La", "La", "La", "La", "La", "La", "La", "La", "La", "La", "La", "La", "La", "La", "La", "La", "La", "La", "La", "La", "La", "La"], "positions_angstrom": [[-9.61, 7.024, 5.5], [-4.269, 7.024, 5.5], [-14.952, 7.024, 5.5], [-10.452, 3.63, 5.749], [-5.11, 3.63, 5.749], [-15.794, 3.63, 5.749], [-9.013, 4.913, 6.073], [-3.671, 4.913, 6.073], [-14.355, 4.913, 6.073], [-7.715, 0.264, 6.412], [-2.373, 0.264, 6.412], [-13.056, 0.264, 6.412], [-7.567, 6.454, 6.745], [-2.225, 6.454, 6.745], [-12.909, 6.454, 6.745], [-6.438, 1.321, 6.229], [-1.096, 1.321, 6.229], [-11.78, 1.321, 6.229], [-7.658, 3.629, 6.473], [-2.317, 3.629, 6.473], [-13.0, 3.629, 6.473], [-6.226, 2.968, 6.692], [-0.884, 2.968, 6.692], [-11.568, 2.968, 6.692], [-11.091, 7.149, 7.118], [-5.749, 7.149, 7.118], [-16.432, 7.149, 7.118], [-8.723, 0.955, 7.489], [-3.381, 0.955, 7.489], [-14.065, 0.955, 7.489], [-9.992, 5.547, 7.778], [-4.65, 5.547, 7.778], [-15.334, 5.547, 7.778], [-11.082, 2.961, 8.274], [-5.74, 2.961, 8.274], [-0.398, 2.961, 8.274], [-5.489, 0.275, 9.023], [-0.147, 0.275, 9.023], [-10.831, 0.275, 9.023], [-9.435, 1.953, 9.075], [-4.093, 1.953, 9.075], [-14.776, 1.953, 9.075], [-9.371, 5.262, 9.255], [-4.029, 5.262, 9.255], [-14.712, 5.262, 9.255], [-8.478, 3.898, 9.331], [-3.136, 3.898, 9.331], [-13.82, 3.898, 9.331], [-8.424, 6.495, 9.672], [-3.083, 6.495, 9.672], [-13.766, 6.495, 9.672], [-7.618, 1.54, 10.158], [-2.258, 1.538, 10.168], [-12.94, 1.541, 10.152], [-6.699, 0.193, 10.077], [-1.352, 0.184, 10.075], [-12.038, 0.187, 10.076], [-6.687, 3.483, 10.137], [-1.33, 3.465, 10.144], [-12.024, 3.464, 10.169], [-10.633, 5.102, 10.291], [-5.304, 5.114, 10.272], [-15.965, 5.107, 10.295], [-10.4, 2.314, 11.0], [-5.112, 2.266, 10.89], [-15.754, 2.285, 10.964], [-6.812, 7.346, 11.535], [-1.46, 7.323, 11.531], [-12.168, 7.321, 11.541], [-7.243, 4.396, 12.072], [-1.834, 4.377, 12.043], [-12.574, 4.379, 12.071], [-10.961, 5.785, 12.226], [-5.66, 5.78, 12.241], [-16.278, 5.808, 12.232], [-10.069, 2.34, 12.591], [-4.747, 2.311, 12.458], [-15.394, 2.262, 12.548], [-8.794, 1.515, 13.153], [-3.473, 1.477, 12.99], [-14.082, 1.475, 13.02], [-9.822, 3.956, 12.904], [-4.434, 3.913, 12.656], [-15.162, 3.882, 12.872], [-9.041, 6.206, 12.989], [-3.724, 6.126, 13.016], [-14.378, 6.105, 13.15], [-8.315, 4.71, 13.312], [-3.008, 4.603, 13.201], [-13.646, 4.589, 13.331], [-7.084, 0.364, 13.226], [-1.848, 0.311, 13.158], [-12.489, 0.287, 13.201], [-5.906, 2.021, 13.562], [-0.564, 1.888, 13.614], [-11.285, 1.932, 13.616], [-6.38, 6.517, 14.027], [-1.169, 6.313, 14.025], [-11.775, 6.41, 14.081], [-11.431, 12.083, 15.539], [-10.66, 8.181, 15.452], [-13.592, 5.947, 16.114], [-14.04, 9.971, 15.712], [-16.988, 7.764, 15.975], [-20.328, 5.852, 15.658], [-17.576, 11.554, 15.091], [-20.614, 9.478, 15.53], [-7.571, 6.204, 16.14], [-7.9, 10.387, 15.702], [-7.783, 12.577, 19.022], [-7.441, 8.815, 18.295], [-10.416, 6.785, 18.765], [-10.813, 10.683, 18.191], [-13.806, 8.193, 18.297], [-16.787, 5.921, 18.543], [-14.086, 11.937, 19.049], [-17.162, 9.811, 18.317], [-20.13, 7.473, 18.815], [-20.629, 11.249, 18.202], [-5.922, 6.742, 21.565], [-6.299, 10.502, 21.565], [-9.278, 8.246, 21.565], [-9.656, 12.006, 21.565], [-12.634, 9.75, 21.565], [-15.613, 7.494, 21.565], [-13.012, 13.51, 21.565], [-15.99, 11.254, 21.565], [-18.969, 8.998, 21.565], [-19.347, 12.758, 21.565], [-10.9, 13.761, 24.585], [-10.523, 10.0, 24.585], [-13.501, 7.744, 24.585], [-13.879, 11.504, 24.585], [-16.857, 9.248, 24.585], [-19.836, 6.992, 24.585], [-17.235, 13.009, 24.585], [-20.214, 10.752, 24.585], [-7.166, 8.496, 24.585], [-7.544, 12.257, 24.585]]}, "structure_relaxed_by_DFT": {"cell_angstrom": [[-0.755, 7.52, 0.0], [-16.026, 0.0, 0.0], [0.0, 0.0, 30.085]], "elements": ["O", "O", "O", "O", "O", "O", "Sc", "Sc", "Sc", "Si", "Si", "Si", "O", "O", "O", "O", "O", "O", "O", "O", "O", "Si", "Si", "Si", "Sc", "Sc", "Sc", "O", "O", "O", "O", "O", "O", "O", "O", "O", "O", "O", "O", "Sc", "Sc", "Sc", "Si", "Si", "Si", "O", "O", "O", "O", "O", "O", "O", "O", "O", "Si", "Si", "Si", "Sc", "Sc", "Sc", "O", "O", "O", "O", "O", "O", "O", "O", "O", "O", "O", "O", "Sc", "Sc", "Sc", "Si", "Si", "Si", "O", "O", "O", "O", "O", "O", "O", "O", "O", "Si", "Si", "Si", "Sc", "Sc", "Sc", "O", "O", "O", "O", "O", "O", "La", "La", "La", "La", "La", "La", "La", "La", "La", "La", "La", "La", "La", "La", "La", "La", "La", "La", "La", "La", "La", "La", "La", "La", "La", "La", "La", "La", "La", "La", "La", "La", "La", "La", "La", "La", "La", "La", "La", "La"], "positions_angstrom": [[-9.61, 7.024, 5.5], [-4.269, 7.024, 5.5], [-14.952, 7.024, 5.5], [-10.452, 3.63, 5.749], [-5.11, 3.63, 5.749], [-15.794, 3.63, 5.749], [-9.013, 4.913, 6.073], [-3.671, 4.913, 6.073], [-14.355, 4.913, 6.073], [-7.715, 0.264, 6.412], [-2.373, 0.264, 6.412], [-13.056, 0.264, 6.412], [-7.567, 6.454, 6.745], [-2.225, 6.454, 6.745], [-12.909, 6.454, 6.745], [-6.438, 1.321, 6.229], [-1.096, 1.321, 6.229], [-11.78, 1.321, 6.229], [-7.658, 3.629, 6.473], [-2.317, 3.629, 6.473], [-13.0, 3.629, 6.473], [-6.226, 2.968, 6.692], [-0.884, 2.968, 6.692], [-11.568, 2.968, 6.692], [-11.091, 7.149, 7.118], [-5.749, 7.149, 7.118], [-16.432, 7.149, 7.118], [-8.723, 0.955, 7.489], [-3.381, 0.955, 7.489], [-14.065, 0.955, 7.489], [-9.992, 5.547, 7.778], [-4.65, 5.547, 7.778], [-15.334, 5.547, 7.778], [-11.082, 2.961, 8.274], [-5.74, 2.961, 8.274], [-0.398, 2.961, 8.274], [-5.489, 0.275, 9.023], [-0.147, 0.275, 9.023], [-10.831, 0.275, 9.023], [-9.435, 1.953, 9.075], [-4.093, 1.953, 9.075], [-14.776, 1.953, 9.075], [-9.371, 5.262, 9.255], [-4.029, 5.262, 9.255], [-14.712, 5.262, 9.255], [-8.478, 3.898, 9.331], [-3.136, 3.898, 9.331], [-13.82, 3.898, 9.331], [-8.424, 6.495, 9.672], [-3.083, 6.495, 9.672], [-13.766, 6.495, 9.672], [-7.618, 1.54, 10.136], [-2.266, 1.531, 10.142], [-12.942, 1.538, 10.125], [-6.698, 0.192, 10.089], [-1.348, 0.181, 10.09], [-12.036, 0.185, 10.087], [-6.686, 3.506, 10.188], [-1.33, 3.474, 10.166], [-12.024, 3.477, 10.198], [-10.641, 5.104, 10.271], [-5.309, 5.123, 10.261], [-15.978, 5.107, 10.263], [-10.41, 2.303, 10.978], [-5.106, 2.285, 10.898], [-15.763, 2.259, 10.917], [-6.814, 7.351, 11.538], [-1.452, 7.327, 11.532], [-12.159, 7.326, 11.536], [-7.255, 4.401, 12.027], [-1.855, 4.358, 11.971], [-12.578, 4.36, 12.022], [-10.974, 5.783, 12.257], [-5.656, 5.805, 12.276], [-16.294, 5.774, 12.259], [-10.108, 2.315, 12.581], [-4.766, 2.329, 12.482], [-15.421, 2.244, 12.509], [-8.847, 1.465, 13.122], [-3.52, 1.441, 12.984], [-14.11, 1.462, 12.983], [-9.845, 3.924, 12.904], [-4.476, 3.925, 12.726], [-15.189, 3.861, 12.803], [-9.037, 6.179, 12.946], [-3.713, 6.133, 12.9], [-14.376, 6.078, 13.074], [-8.328, 4.675, 13.285], [-2.983, 4.626, 13.165], [-13.678, 4.541, 13.267], [-7.132, 0.357, 13.221], [-1.861, 0.294, 13.163], [-12.523, 0.272, 13.195], [-5.965, 2.005, 13.533], [-0.6, 1.876, 13.545], [-11.328, 1.91, 13.59], [-6.304, 6.606, 14.074], [-1.182, 6.278, 13.976], [-11.794, 6.387, 14.046], [-11.502, 11.958, 15.6], [-10.756, 8.114, 15.444], [-13.766, 5.889, 15.959], [-14.142, 9.956, 15.689], [-17.047, 7.494, 15.962], [-20.423, 5.256, 15.693], [-17.734, 11.26, 15.244], [-21.07, 8.711, 15.468], [-7.703, 6.266, 16.081], [-8.011, 10.359, 15.74], [-7.029, 12.199, 18.884], [-6.869, 8.484, 18.698], [-9.863, 6.345, 18.652], [-10.242, 10.164, 18.613], [-13.101, 7.935, 18.575], [-16.145, 5.473, 18.681], [-13.55, 11.645, 19.001], [-16.474, 9.474, 18.603], [-19.513, 7.084, 18.776], [-19.821, 10.804, 18.446], [-5.599, 6.817, 21.75], [-5.976, 10.577, 21.75], [-8.955, 8.321, 21.75], [-9.333, 12.081, 21.75], [-12.311, 9.825, 21.75], [-15.29, 7.569, 21.75], [-12.689, 13.585, 21.75], [-15.667, 11.329, 21.75], [-18.646, 9.073, 21.75], [-19.024, 12.833, 21.75], [-10.577, 13.836, 24.77], [-10.2, 10.076, 24.77], [-13.178, 7.82, 24.77], [-13.556, 11.58, 24.77], [-16.534, 9.324, 24.77], [-19.513, 7.068, 24.77], [-16.912, 13.084, 24.77], [-19.891, 10.828, 24.77], [-6.843, 8.572, 24.77], [-7.221, 12.332, 24.77]]}, "notes_on_the_results": {"warnings": ["The ceramic's top, from which the height is taken, is at its highest O, and 0.27 Å above the bare face's. Of the atoms in its outer 1 Å, 7 of 15 O have risen by 0.18 to 0.56 Å, 3 of 3 Si have risen by 0.29 to 0.41 Å and 3 of 15 O have sunk by 0.17 to 0.34 Å. The rest have kept their heights within 0.1 Å.", "By PET-MAD's energies of known phases, these two would react, by 0.63 eV an atom. This is their contact before any new phase has grown."]}, "run_times": ["search of a film's placings with PET-MAD (139 atoms): 284 s on 16 vCPUs (AMD EPYC).", "r²SCAN+rVV10 relaxation of a slab, 5 runs (40 to 139 atoms): 78 to 1,240 s each on 16 vCPUs (Intel Xeon).", "r²SCAN+rVV10 levels of a slab (139 atoms): 404 s on 16 vCPUs (Intel Xeon)."]}